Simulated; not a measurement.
{"formula": "Rb4MgCl6", "space_group": "R-3c", "property": "Bader charges", "method": {"name": "r²SCAN+rVV10, with Bader's analysis of the density", "program": "our DFT code", "known_error": "In our tests on over 100 crystals, our DFT code's and VASP's mean charges of an element differed by 0.01 e in the median, and by about 0.3 e at most, in perchlorates, where our DFT code's match a calculation with all the electrons."}, "notes": ["A Bader charge is not an oxidation state: in a salt it's usually smaller, and in an alloy it also counts how the atoms share the space.", "Our own script averages the atoms' charges, and gives any maximum of the density on a bond between two like atoms of a non-metal or metalloid to those atoms.", "The remaining notes are on the crystal's structure and ground state.", "The gap of a halide in r²SCAN+rVV10 is typically 25 to 35% too narrow, by our tests."], "values": {"mean_charges_e": {"Rb": 0.86, "Mg": 1.74, "Cl": -0.86}, "mean_basin_volumes_Å3": {"Rb": 27.5, "Mg": 5.7, "Cl": 34.1}}, "structure": {"cell": {"a": 12.202, "c": 15.452}, "sites": [["Rb", "6a", 0, 0, 0.25], ["Rb", "18e", 0.3688, 0, 0.25], ["Mg", "6b", 0, 0, 0], ["Cl", "36f", 0.0245, 0.1813, 0.405]], "relaxed_in": "r²SCAN+rVV10", "starting_structure": "a calculated one from the Alexandria database"}, "ground_state": {"method": "r²SCAN+rVV10", "program": "our DFT code", "energy_above_hull_meV_per_atom": 0, "magnetic_order": "none"}, "notes_on_the_results": {"notes": ["The basins leave out 4% of the cell, where the density is under 0.001 electrons per bohr³."]}, "run_times": {"this_property": ["Our DFT code, r²SCAN+rVV10 single point with Bader charges (22 atoms, 54 k-points): 21 s on 16 vCPUs (Intel Xeon)."]}}